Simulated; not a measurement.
{"formula": "Sc9ZrAl2", "space_group": "P4/mmm", "property": "magnetic ground state among collinear orders", "method": {"name": "r²SCAN", "program": "dft", "known_error": "On metals with no moment on V to Ni or in an f shell in our tests, it told rightly whether a magnet has a net moment or is an antiferromagnet in 4 of 7, gave moments to 7 of 18 that have no magnetic order, and made weak magnets' moments several times too large. Its competing phases and elements may have used any of our builds. Put on one zero, their energies agreed within 0.13 meV per atom in nine of ten, but about one magnetic run in fifty ended in another state."}, "notes": ["The moments are spins alone, and a site's is that within a sphere whose radius is about 0.4 of its atom's shortest bond.", "A label such as Sc3 counts that element's sites, in the structure's order.", "r²SCAN can give a metal moments that are too large, or that the real one lacks, and can choose the wrong order."], "caution": "Some of these results are doubtful; see the notes after them.", "structure": {"cell": {"a": 4.496, "c": 13.483}, "sites": [["Sc", "1a", 0, 0, 0], ["Sc", "2e", 0, 0.5, 0.5], ["Sc", "2g", 0, 0, 0.3396], ["Sc", "4i", 0, 0.5, 0.1717], ["Zr", "1c", 0.5, 0.5, 0], ["Al", "2h", 0.5, 0.5, 0.3368]], "relaxed_in": "r²SCAN", "starting_structure": "a calculated one from the Alexandria database"}, "values": {"magnetic_order": "antiferromagnetic", "kind_of_order_is_decided_in_this_method": true, "net_moment_μB_per_formula_unit": 0.0, "site_moments_μB": {"Sc3": [0.51, -0.51], "Sc4": [0.3, -0.3]}, "list_of_orders": [{"order": "the ground state's order (spins opposed in all of the Sc3–Sc3 pairs at 4.32 Å, none at 4.50 Å and all of the Sc4–Sc4 pairs at 4.63 Å)", "energy_meV_per_magnetic_atom": -3.6}, {"order": "spins opposed in none of the Sc3–Sc3 pairs at 4.32 Å, none at 4.50 Å and all of the Sc4–Sc4 pairs at 4.63 Å", "energy_meV_per_magnetic_atom": -1.0}, {"order": "parallel spins", "energy_meV_per_magnetic_atom": 0}]}, "ground_state": {"method": "r²SCAN", "program": "dft", "energy_above_hull_meV_per_atom": 58}, "notes_on_the_results": {"notes": ["By their coarse meshes of k-points, the list's energies can be several meV off.", "Spins are parallel out to 3.19 Å, and opposed in all of the Sc3–Sc3 pairs at 4.32 Å and in none at 4.50 Å. The spins form (001) layers 2.3 to 4.6 Å apart, two up and two down.", "This is the lowest state found from 58 collinear starts. The list's distances and energies, per magnetic atom, are from rougher runs with fewer k-points, on the structure relaxed from parallel spins. With the full k-points, and relaxed only where that promised a gain, this state lies 4.2 meV per magnetic atom below parallel spins. Relaxing this order promised next to no gain, so its structure is the one to which the parallel start relaxed. The list leaves out further states, from +12.3 up. The atoms that count as magnetic here are 2/3 of the Sc."]}}